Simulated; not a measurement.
{"material": "Zn(0001) on YAlO₃(100) (orthorhombic perovskite structure)", "family": "metal films on oxides and halides", "design": {"metal": "Zn(0001)", "substrate": "YAlO3(100)"}, "interface": "Zn(0001) on YAlO₃(100) (orthorhombic perovskite structure)", "metal_structure": "hcp", "model": "A clean film on a clean face, at 0 K. It is strained to a common cell with at least six of its atoms to a layer, and never to a smaller one or a multiple of that, even where the two lattices match, so it usually meets the face at many different sites. The work of adhesion is the work to part them, or twice the metal's surface energy if that is less. The contact angle follows from it by the Young–Dupré equation.", "method": "r²SCAN+rVV10 with PAW at 450 eV, in the DFT code. The learned potential PET-MAD searched for the face's reconstruction and the film's placing, and DFT relaxed the lowest that it found, with the ceramic's lower half held and the film's outer layers rigid. There is no dipole correction. Each material's crystal and surface energy, and an insulator's band edges, were calculated once beforehand, and aren't among this design's timed runs.", "check_against_measurements": {"summary": "The work of adhesion was compared with published wetting, mostly read at second hand (Harding 1970, Ogino 1973, Li 1992, Gladkikh 2015, and others). Nearly all is of liquid drops, whose works were divided by 0.78, the median ratio of the liquids' measured tensions to the calculated surface energies. On 46 pairs, changes were 0.73 J/m² off, against 0.84 for predicting none, but changes of substrate alone were no better than predicting none, and Fe, Co and Ni on silica came out about 1 J/m² too low. So the least change is supported only for a change of metal. A single contact angle, fitted to all pairs, does better, at 0.60. Pairs that reacted in the laboratory were left out, though some are allowed here, such as Ti on MgO. The angle was not scored, and the height and the barrier are unchecked. Three pairs that were found later, on Y₂O₃ and BaTiO₃, were missed by 0.4 to 0.6 J/m², and leave those figures nearly as they are. Only 16 of the listed crystals were compared, so the rest are unchecked, as are films of Sb, Bi and compounds.", "properties": {"work of adhesion": {"bar": "missed, with an error in a change of 0.73 J/m² where at most 0.45 was allowed, and 73% of signs right where 80% were needed", "least_change_taken_as_resolved": "0.8 J/m²"}}, "failed": {"a work of adhesion's change between two substrates": "an error in a change of 0.68 J/m², against a bar of 0.45 and 0.60 for predicting no change"}}, "work_of_adhesion_J_per_m2": 0.78, "work_to_part_J_per_m2": 0.78, "work_to_part_before_sides_relax_J_per_m2": 1.06, "work_to_part_by_PET_MAD_J_per_m2": 0.61, "given_back_as_sides_relax_J_per_m2": {"film": 0.17, "ceramic": 0.11}, "contact_angle_degrees": 70, "metal_surface_energy_J_per_m2": 0.58, "ceramic_surface_energy_mean_of_both_faces_J_per_m2": 1.93, "first_layer_above_highest_ceramic_atom_angstrom": 2.4, "first_layer_to_nearest_ceramic_atom": {"Zn–O": {"least_angstrom": 2.11, "mean_angstrom": 2.99, "film_atoms": 20, "film_atoms_near_the_least": 6, "near_means_within_angstrom": 0.35}, "Zn–Y": {"least_angstrom": 3.16, "mean_angstrom": 3.66, "film_atoms": 20, "film_atoms_near_the_least": 8, "near_means_within_angstrom": 0.35}, "Zn–Al": {"least_angstrom": 3.26, "mean_angstrom": 3.91, "film_atoms": 20, "film_atoms_near_the_least": 5, "near_means_within_angstrom": 0.35}}, "in_the_top_angstrom_of_a_cell_of_the_bare_face": "4 O, 1 Y and 2 Al", "area_angstrom2": 114.2, "film_principal_strains": [-0.0127, -0.0257], "angle_as_laid_between_film_shortest_in_plane_bond_and_face_shortest_repeat_degrees": 0.0, "k_mesh": [5, 1, 1], "electron_barrier_with_HSE06_edges_eV": 3.11, "ceramic_HSE06_gap_on_its_mesh_eV": 7.38, "barrier_range_over_the_middle_atoms_eV": 0.3, "barrier_definition": "The bulk's HSE06 conduction edge, lined up on the electrostatic potential at the slab's middle atoms, less the slab's r²SCAN+rVV10 Fermi level. The range is the span of those atoms' line-ups. That span is between single sites of a thin, relaxed slab, and isn't the mean's error. In 173 test designs the innermost atoms alone moved the mean by at most about 0.25 eV.", "bulk_HSE06_and_r2SCAN_edges_seconds_on_16_CPUs": 37, "crystals": ["YAlO₃ is indexed in Pnma, with a = 5.310 Å, b = 7.362 Å, c = 5.168 Å, as DFT relaxed it. It started from the Materials Project's entry mp-3792, which PET-MAD relaxed first."], "structure_relaxed_by_PET_MAD": {"cell_angstrom": [[0.0, 5.168, 0.0], [-22.086, 0.0, 0.0], [0.0, 0.0, 30.8]], "elements": ["O", "O", "O", "O", "O", "O", "Y", "Y", "Y", "O", "O", "O", "Al", "Al", "Al", "Al", "Al", "Al", "O", "O", "O", "Y", "Y", "Y", "O", "O", "O", "O", "O", "O", "O", "O", "O", "O", "O", "O", "Y", "Y", "Y", "O", "O", "O", "Al", "Al", "Al", "Al", "Al", "Al", "O", "O", "O", "Y", "Y", "Y", "O", "O", "O", "O", "O", "O", "O", "O", "O", "O", "O", "O", "Y", "Y", "Y", "O", "O", "O", "Al", "Al", "Al", "Al", "Al", "Al", "O", "O", "O", "Y", "Y", "Y", "O", "O", "O", "O", "O", "O", "O", "O", "O", "O", "O", "O", "Y", "Y", "Y", "O", "O", "O", "Al", "Al", "Al", "Al", "Al", "Al", "O", "O", "O", "Y", "Y", "Y", "O", "O", "O", "O", "O", "O", "Zn", "Zn", "Zn", "Zn", "Zn", "Zn", "Zn", "Zn", "Zn", "Zn", "Zn", "Zn", "Zn", "Zn", "Zn", "Zn", "Zn", "Zn", "Zn", "Zn", "Zn", "Zn", "Zn", "Zn", "Zn", "Zn", "Zn", "Zn", "Zn", "Zn", "Zn", "Zn", "Zn", "Zn", "Zn", "Zn", "Zn", "Zn", "Zn", "Zn", "Zn", "Zn", "Zn", "Zn", "Zn", "Zn", "Zn", "Zn", "Zn", "Zn", "Zn", "Zn", "Zn", "Zn", "Zn", "Zn", "Zn", "Zn", "Zn", "Zn", "Zn", "Zn", "Zn", "Zn", "Zn", "Zn", "Zn", "Zn", "Zn", "Zn", "Zn", "Zn", "Zn", "Zn", "Zn", "Zn", "Zn", "Zn", "Zn", "Zn"], "positions_angstrom": [[-7.246, 1.644, 5.5], [-14.608, 1.644, 5.5], [-21.97, 1.644, 5.5], [-3.8, 1.644, 5.5], [-11.162, 1.644, 5.5], [-18.524, 1.644, 5.5], [-1.842, 2.442, 6.146], [-9.204, 2.442, 6.146], [-16.566, 2.442, 6.146], [-5.522, 4.74, 6.19], [-12.885, 4.74, 6.19], [-20.247, 4.74, 6.19], [-21.984, 0.127, 6.499], [-7.26, 0.127, 6.499], [-14.622, 0.127, 6.499], [-3.785, 0.127, 6.499], [-11.147, 0.127, 6.499], [-18.509, 0.127, 6.499], [-1.841, 0.217, 6.425], [-9.203, 0.217, 6.425], [-16.566, 0.217, 6.425], [-5.522, 2.555, 6.552], [-12.885, 2.555, 6.552], [-20.247, 2.555, 6.552], [-3.39, 3.669, 7.439], [-10.752, 3.669, 7.439], [-18.114, 3.669, 7.439], [-0.292, 3.669, 7.439], [-7.655, 3.669, 7.439], [-15.017, 3.669, 7.439], [-4.002, 1.036, 8.054], [-11.364, 1.036, 8.054], [-18.726, 1.036, 8.054], [-7.042, 1.036, 8.054], [-14.404, 1.036, 8.054], [-21.766, 1.036, 8.054], [-1.841, 5.053, 8.748], [-9.203, 5.053, 8.748], [-16.565, 5.053, 8.748], [-5.522, 3.032, 8.93], [-12.884, 3.032, 8.93], [-20.246, 3.032, 8.93], [-22.054, 2.597, 9.038], [-7.33, 2.597, 9.038], [-14.692, 2.597, 9.038], [-3.714, 2.597, 9.038], [-11.076, 2.597, 9.038], [-18.438, 2.597, 9.038], [-1.841, 2.172, 9.087], [-9.203, 2.172, 9.087], [-16.565, 2.172, 9.087], [-5.522, 0.053, 9.427], [-12.884, 0.053, 9.427], [-20.246, 0.053, 9.427], [-0.323, 4.102, 10.169], [-7.685, 4.102, 10.169], [-15.048, 4.102, 10.169], [-3.358, 4.102, 10.169], [-10.72, 4.102, 10.169], [-18.082, 4.102, 10.169], [-7.049, 1.528, 10.69], [-14.419, 1.518, 10.714], [-21.771, 1.522, 10.701], [-3.996, 1.528, 10.691], [-11.359, 1.522, 10.701], [-18.712, 1.518, 10.716], [-1.851, 2.63, 11.361], [-9.192, 2.631, 11.36], [-16.565, 2.617, 11.367], [-5.522, 4.739, 11.675], [-12.882, 4.73, 11.681], [-20.247, 4.728, 11.682], [-0.013, -0.018, 11.77], [-7.369, -0.004, 11.767], [-14.734, -0.026, 11.791], [-3.674, -0.005, 11.767], [-11.029, -0.018, 11.769], [-18.396, -0.028, 11.792], [-1.842, 0.437, 11.9], [-9.202, 0.438, 11.899], [-16.566, 0.422, 11.958], [-5.522, 2.484, 12.081], [-12.876, 2.479, 12.087], [-20.253, 2.478, 12.091], [-3.36, 3.615, 12.78], [-10.704, 3.595, 12.773], [-18.082, 3.576, 12.791], [-0.338, 3.594, 12.774], [-7.684, 3.617, 12.78], [-15.048, 3.578, 12.788], [-4.013, 1.055, 13.436], [-11.346, 1.012, 13.478], [-18.747, 0.998, 13.512], [-7.032, 1.056, 13.434], [-14.382, 1.0, 13.506], [-21.782, 1.01, 13.479], [-1.85, 5.143, 14.17], [-9.194, 5.146, 14.168], [-16.564, 5.103, 14.244], [-5.522, 2.898, 14.405], [-12.846, 2.896, 14.375], [-20.281, 2.895, 14.382], [-0.115, 2.657, 14.314], [-7.442, 2.688, 14.327], [-14.805, 2.634, 14.322], [-3.6, 2.685, 14.328], [-10.927, 2.658, 14.314], [-18.32, 2.633, 14.327], [-1.864, 2.127, 14.587], [-9.178, 2.129, 14.591], [-16.562, 2.1, 14.605], [-5.521, 5.107, 14.878], [-12.841, 5.064, 14.954], [-20.286, 5.062, 14.962], [-0.262, 4.117, 15.404], [-7.551, 4.215, 15.356], [-14.877, 4.102, 15.398], [-3.496, 4.207, 15.357], [-10.781, 4.117, 15.404], [-18.248, 4.098, 15.405], [-10.052, 3.616, 17.328], [-9.955, 6.169, 18.02], [-12.265, 4.862, 18.118], [-14.497, 3.642, 17.374], [-12.209, 7.445, 17.78], [-14.404, 6.234, 17.935], [-16.54, 4.912, 18.293], [-18.611, 3.642, 17.384], [-16.548, 7.521, 18.205], [-18.708, 6.239, 17.948], [-20.843, 4.845, 18.14], [-23.058, 3.625, 17.339], [-20.903, 7.445, 17.77], [-23.152, 6.191, 17.972], [-25.373, 4.826, 17.361], [-27.606, 3.602, 18.123], [-25.338, 7.458, 18.044], [-27.594, 6.176, 17.878], [-29.826, 4.818, 17.366], [-29.868, 7.464, 18.059], [-9.192, 4.839, 20.569], [-9.191, 7.432, 20.469], [-11.39, 6.152, 20.423], [-13.603, 4.86, 20.526], [-11.369, 3.55, 20.197], [-13.592, 7.463, 20.406], [-15.804, 6.174, 20.544], [-18.074, 4.856, 20.457], [-15.816, 3.578, 20.576], [-18.052, 7.453, 20.537], [-20.251, 6.168, 20.391], [-22.468, 4.823, 20.212], [-20.262, 3.555, 20.524], [-22.457, 7.427, 20.559], [-24.64, 6.123, 20.417], [-26.851, 4.852, 20.432], [-24.646, 3.558, 20.495], [-26.852, 7.414, 20.384], [-29.075, 6.12, 20.366], [-29.083, 3.56, 20.446], [-9.934, 3.569, 22.93], [-9.934, 6.153, 22.93], [-12.142, 4.861, 22.93], [-14.351, 3.569, 22.93], [-12.142, 7.445, 22.93], [-14.351, 6.153, 22.93], [-16.56, 4.861, 22.93], [-18.768, 3.569, 22.93], [-16.56, 7.445, 22.93], [-18.768, 6.153, 22.93], [-20.977, 4.861, 22.93], [-23.186, 3.569, 22.93], [-20.977, 7.445, 22.93], [-23.186, 6.153, 22.93], [-25.394, 4.861, 22.93], [-27.603, 3.569, 22.93], [-25.394, 7.445, 22.93], [-27.603, 6.153, 22.93], [-29.811, 4.861, 22.93], [-29.811, 7.445, 22.93], [-9.198, 4.861, 25.3], [-9.198, 7.445, 25.3], [-11.406, 6.153, 25.3], [-13.615, 4.861, 25.3], [-11.406, 3.569, 25.3], [-13.615, 7.445, 25.3], [-15.823, 6.153, 25.3], [-18.032, 4.861, 25.3], [-15.823, 3.569, 25.3], [-18.032, 7.445, 25.3], [-20.241, 6.153, 25.3], [-22.449, 4.861, 25.3], [-20.241, 3.569, 25.3], [-22.449, 7.445, 25.3], [-24.658, 6.153, 25.3], [-26.867, 4.861, 25.3], [-24.658, 3.569, 25.3], [-26.867, 7.445, 25.3], [-29.075, 6.153, 25.3], [-29.075, 3.569, 25.3]]}, "structure_relaxed_by_DFT": {"cell_angstrom": [[0.0, 5.168, 0.0], [-22.086, 0.0, 0.0], [0.0, 0.0, 30.8]], "elements": ["O", "O", "O", "O", "O", "O", "Y", "Y", "Y", "O", "O", "O", "Al", "Al", "Al", "Al", "Al", "Al", "O", "O", "O", "Y", "Y", "Y", "O", "O", "O", "O", "O", "O", "O", "O", "O", "O", "O", "O", "Y", "Y", "Y", "O", "O", "O", "Al", "Al", "Al", "Al", "Al", "Al", "O", "O", "O", "Y", "Y", "Y", "O", "O", "O", "O", "O", "O", "O", "O", "O", "O", "O", "O", "Y", "Y", "Y", "O", "O", "O", "Al", "Al", "Al", "Al", "Al", "Al", "O", "O", "O", "Y", "Y", "Y", "O", "O", "O", "O", "O", "O", "O", "O", "O", "O", "O", "O", "Y", "Y", "Y", "O", "O", "O", "Al", "Al", "Al", "Al", "Al", "Al", "O", "O", "O", "Y", "Y", "Y", "O", "O", "O", "O", "O", "O", "Zn", "Zn", "Zn", "Zn", "Zn", "Zn", "Zn", "Zn", "Zn", "Zn", "Zn", "Zn", "Zn", "Zn", "Zn", "Zn", "Zn", "Zn", "Zn", "Zn", "Zn", "Zn", "Zn", "Zn", "Zn", "Zn", "Zn", "Zn", "Zn", "Zn", "Zn", "Zn", "Zn", "Zn", "Zn", "Zn", "Zn", "Zn", "Zn", "Zn", "Zn", "Zn", "Zn", "Zn", "Zn", "Zn", "Zn", "Zn", "Zn", "Zn", "Zn", "Zn", "Zn", "Zn", "Zn", "Zn", "Zn", "Zn", "Zn", "Zn", "Zn", "Zn", "Zn", "Zn", "Zn", "Zn", "Zn", "Zn", "Zn", "Zn", "Zn", "Zn", "Zn", "Zn", "Zn", "Zn", "Zn", "Zn", "Zn", "Zn"], "positions_angstrom": [[-7.246, 1.644, 5.5], [-14.608, 1.644, 5.5], [-21.97, 1.644, 5.5], [-3.8, 1.644, 5.5], [-11.162, 1.644, 5.5], [-18.524, 1.644, 5.5], [-1.842, 2.442, 6.146], [-9.204, 2.442, 6.146], [-16.566, 2.442, 6.146], [-5.522, 4.74, 6.19], [-12.885, 4.74, 6.19], [-20.247, 4.74, 6.19], [-21.984, 0.127, 6.499], [-7.26, 0.127, 6.499], [-14.622, 0.127, 6.499], [-3.785, 0.127, 6.499], [-11.147, 0.127, 6.499], [-18.509, 0.127, 6.499], [-1.841, 0.217, 6.425], [-9.203, 0.217, 6.425], [-16.566, 0.217, 6.425], [-5.522, 2.555, 6.552], [-12.885, 2.555, 6.552], [-20.247, 2.555, 6.552], [-3.39, 3.669, 7.439], [-10.752, 3.669, 7.439], [-18.114, 3.669, 7.439], [-0.292, 3.669, 7.439], [-7.655, 3.669, 7.439], [-15.017, 3.669, 7.439], [-4.002, 1.036, 8.054], [-11.364, 1.036, 8.054], [-18.726, 1.036, 8.054], [-7.042, 1.036, 8.054], [-14.404, 1.036, 8.054], [-21.766, 1.036, 8.054], [-1.841, 5.053, 8.748], [-9.203, 5.053, 8.748], [-16.565, 5.053, 8.748], [-5.522, 3.032, 8.93], [-12.884, 3.032, 8.93], [-20.246, 3.032, 8.93], [-22.054, 2.597, 9.038], [-7.33, 2.597, 9.038], [-14.692, 2.597, 9.038], [-3.714, 2.597, 9.038], [-11.076, 2.597, 9.038], [-18.438, 2.597, 9.038], [-1.841, 2.172, 9.087], [-9.203, 2.172, 9.087], [-16.565, 2.172, 9.087], [-5.522, 0.053, 9.427], [-12.884, 0.053, 9.427], [-20.246, 0.053, 9.427], [-0.323, 4.102, 10.169], [-7.685, 4.102, 10.169], [-15.048, 4.102, 10.169], [-3.358, 4.102, 10.169], [-10.72, 4.102, 10.169], [-18.082, 4.102, 10.169], [-7.047, 1.53, 10.668], [-14.418, 1.52, 10.688], [-21.77, 1.522, 10.674], [-3.996, 1.53, 10.667], [-11.36, 1.522, 10.674], [-18.712, 1.52, 10.688], [-1.853, 2.636, 11.372], [-9.19, 2.635, 11.372], [-16.565, 2.621, 11.378], [-5.522, 4.75, 11.659], [-12.883, 4.739, 11.67], [-20.247, 4.739, 11.671], [-0.014, -0.006, 11.77], [-7.367, 0.011, 11.77], [-14.735, -0.012, 11.798], [-3.676, 0.011, 11.77], [-11.029, -0.006, 11.771], [-18.394, -0.012, 11.798], [-1.843, 0.442, 11.873], [-9.2, 0.442, 11.874], [-16.565, 0.428, 11.935], [-5.521, 2.494, 12.074], [-12.876, 2.482, 12.077], [-20.253, 2.481, 12.078], [-3.366, 3.63, 12.755], [-10.716, 3.598, 12.74], [-18.089, 3.586, 12.765], [-0.327, 3.6, 12.742], [-7.677, 3.629, 12.756], [-15.042, 3.586, 12.765], [-4.017, 1.071, 13.399], [-11.345, 1.019, 13.434], [-18.745, 1.01, 13.461], [-7.025, 1.07, 13.399], [-14.384, 1.01, 13.462], [-21.784, 1.02, 13.434], [-1.851, 5.156, 14.171], [-9.191, 5.154, 14.173], [-16.563, 5.106, 14.262], [-5.521, 2.904, 14.374], [-12.847, 2.877, 14.347], [-20.283, 2.875, 14.35], [-0.119, 2.664, 14.282], [-7.436, 2.705, 14.303], [-14.801, 2.64, 14.296], [-3.606, 2.707, 14.302], [-10.924, 2.663, 14.28], [-18.326, 2.64, 14.297], [-1.87, 2.147, 14.528], [-9.173, 2.145, 14.527], [-16.564, 2.118, 14.555], [-5.521, 5.133, 14.881], [-12.834, 5.052, 14.924], [-20.293, 5.051, 14.919], [-0.253, 4.123, 15.347], [-7.533, 4.225, 15.318], [-14.852, 4.106, 15.36], [-3.507, 4.228, 15.315], [-10.79, 4.12, 15.343], [-18.273, 4.107, 15.36], [-10.056, 3.619, 17.328], [-9.968, 6.182, 17.87], [-12.217, 4.882, 18.057], [-14.442, 3.65, 17.38], [-12.194, 7.488, 17.871], [-14.386, 6.227, 17.926], [-16.559, 4.91, 18.094], [-18.672, 3.652, 17.381], [-16.556, 7.5, 17.953], [-18.734, 6.232, 17.926], [-20.894, 4.878, 18.051], [-23.066, 3.607, 17.332], [-20.923, 7.484, 17.86], [-23.156, 6.173, 17.88], [-25.369, 4.784, 17.369], [-27.598, 3.542, 17.983], [-25.349, 7.405, 17.868], [-27.608, 6.123, 17.882], [-29.843, 4.791, 17.371], [-29.866, 7.421, 17.877], [-9.199, 4.864, 20.237], [-9.204, 7.45, 20.213], [-11.404, 6.168, 20.267], [-13.641, 4.879, 20.287], [-11.393, 3.577, 20.229], [-13.621, 7.477, 20.238], [-15.838, 6.193, 20.312], [-18.07, 4.871, 20.268], [-15.827, 3.589, 20.295], [-18.05, 7.479, 20.282], [-20.266, 6.18, 20.302], [-22.484, 4.859, 20.17], [-20.263, 3.574, 20.287], [-22.488, 7.463, 20.261], [-24.668, 6.151, 20.249], [-26.864, 4.864, 20.244], [-24.673, 3.58, 20.186], [-26.878, 7.432, 20.234], [-29.093, 6.141, 20.215], [-29.107, 3.587, 20.19], [-9.931, 3.582, 22.624], [-9.931, 6.166, 22.624], [-12.139, 4.874, 22.624], [-14.348, 3.582, 22.624], [-12.139, 7.458, 22.624], [-14.348, 6.166, 22.624], [-16.556, 4.874, 22.624], [-18.765, 3.582, 22.624], [-16.556, 7.458, 22.624], [-18.765, 6.166, 22.624], [-20.974, 4.874, 22.624], [-23.182, 3.582, 22.624], [-20.974, 7.458, 22.624], [-23.182, 6.166, 22.624], [-25.391, 4.874, 22.624], [-27.6, 3.582, 22.624], [-25.391, 7.458, 22.624], [-27.6, 6.166, 22.624], [-29.808, 4.874, 22.624], [-29.808, 7.458, 22.624], [-9.194, 4.874, 24.994], [-9.194, 7.458, 24.994], [-11.403, 6.166, 24.994], [-13.612, 4.874, 24.994], [-11.403, 3.582, 24.994], [-13.612, 7.458, 24.994], [-15.82, 6.166, 24.994], [-18.029, 4.874, 24.994], [-15.82, 3.582, 24.994], [-18.029, 7.458, 24.994], [-20.238, 6.166, 24.994], [-22.446, 4.874, 24.994], [-20.238, 3.582, 24.994], [-22.446, 7.458, 24.994], [-24.655, 6.166, 24.994], [-26.864, 4.874, 24.994], [-24.655, 3.582, 24.994], [-26.864, 7.458, 24.994], [-29.072, 6.166, 24.994], [-29.072, 3.582, 24.994]]}, "run_times": ["search of a film's placings with PET-MAD (200 atoms): 143 s on 16 vCPUs (Intel Xeon).", "r²SCAN+rVV10 relaxation of a slab, 5 runs (80 to 200 atoms): 65 to 822 s each on 16 vCPUs (AMD EPYC, Intel Xeon).", "r²SCAN+rVV10 levels of a slab (200 atoms): 125 s on 16 vCPUs (AMD EPYC)."]}